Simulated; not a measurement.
{"formula": "ZrRuAl2", "space_group": "P4/mmm", "property": "relaxed structure and formation energy", "method": {"name": "r²SCAN", "program": "dft", "known_error": "On alloys and other crystals with few anions or none in our tests, it missed measured formation enthalpies by 0.05 eV per atom and volumes by 1.5% on average. Its competing phases and elements may have used any of our builds. Put on one zero, their energies agreed within 0.13 meV per atom in nine of ten, but about one magnetic run in fifty ended in another state."}, "notes": ["A learned potential took the relaxation's first steps, and DFT finished it. No distortion of lower symmetry was looked for, except any that an order of spins or orbitals brings, so the crystal may be unstable against one.", "The hull is built from a list of measured and predicted phases of these elements, in the same method. Most of those were relaxed by a learned potential and then loosely by DFT, which in a few left the potential's cell as it was.", "In our tests the cohesive energies of 22 transition metals missed by 0.4 eV per atom on average, and a compound carries its elements' errors in proportion.", "The states at the Fermi level are averaged over about 0.1 eV.", "The formation energy is relative to ω-Zr (lower in r²SCAN than its usual form), hcp Ru and fcc Al.", "Our list of phases has no other structure of this formula, so none was compared."], "structure": {"cell": {"a": 3.054, "c": 6.945}, "sites": [["Zr", "1a", 0, 0, 0], ["Ru", "1b", 0, 0, 0.5], ["Al", "2h", 0.5, 0.5, 0.3026]], "relaxed_in": "r²SCAN", "before_relaxation": {"source": "a calculated one from the Alexandria database", "space_group": "P4/mmm", "cell": {"a": 3.074, "c": 6.944}, "sites": [["Zr", "1a", 0, 0, 0], ["Ru", "1b", 0, 0, 0.5], ["Al", "2h", 0.5, 0.5, 0.3009]]}}, "values": {"formation_energy_eV_per_atom": -0.63, "energy_above_hull_meV_per_atom": 100, "cohesive_energy_eV_per_atom": 5.42, "band_gap_eV": 0.0, "states_at_fermi_level_per_eV_per_atom": 0.68, "unenhanced_sommerfeld_coefficient_mJ_per_K2_per_mol_of_atoms": 1.61, "density_g_per_cm3": 6.31, "volume_Å3_per_atom": 16.19, "magnetic_order": "none", "dimensions_of_bonding": 3, "is_polar": false, "nearest_neighbours_Å": {"Ru–Al": 2.56, "Zr–Al": 3.01}, "neighbours": {"Zr": "8 Al at 3.01 Å, 4 Zr at 3.05 Å and 2 Ru at 3.47 Å", "Ru": "8 Al at 2.56 Å, 4 Ru at 3.05 Å and 2 Zr at 3.47 Å", "Al": "4 Ru at 2.56 Å, 5 Al (1 at 2.74 and 4 at 3.05 Å) and 4 Zr at 3.01 Å"}, "lowest_mixture_of_other_formulas": [{"formula": "Zr6Ru5Al7", "space_group": "P6_3/mcm", "share_of_atoms": 0.6, "formation_energy_eV_per_atom": -0.745, "structure_is_by_analogy": true}, {"formula": "RuAl2", "space_group": "Fddd", "share_of_atoms": 0.25, "formation_energy_eV_per_atom": -0.769, "structure_is_from": "the Materials Project"}, {"formula": "ZrAl2", "space_group": "P6_3/mmc", "share_of_atoms": 0.15, "formation_energy_eV_per_atom": -0.607, "structure_is_from": "the Materials Project"}], "energy_above_that_mixture_meV_per_atom": 100}, "notes_on_the_results": {"notes": ["No lower state came from starting with parallel or opposed spins. The first, coarse run had moments, which died in the relaxation."]}, "run_times": {"relaxation_and_ground_state": ["The learned potential PET-MAD, first guess at the structure, which DFT may not use (4 atoms): 12 s on 4 vCPUs (AMD EPYC).", "r²SCAN single point, 10 runs: from 5 s (4 atoms, 128 k-points, spin-polarised) to 12 s (8 atoms, 256 k-points, spin-polarised, light settings) on 4 vCPUs (AMD EPYC), summing to 72 s.", "r²SCAN relaxation, 2 runs (4 atoms, 576 k-points, spin-polarised, 5 steps): 9 to 15 s each on 4 vCPUs.", "r²SCAN relaxation (4 atoms, 3,240 k-points, 5 steps): 6 s on 16 vCPUs (AMD EPYC).", "r²SCAN single point with band energies (4 atoms, 648 k-points, bands at 288 k-points): 8 s on 4 vCPUs (AMD EPYC).", "Together these used 9.3 vCPU-minutes."]}}